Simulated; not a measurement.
{"formula": "RbCoF3", "space_group": "Pm-3m", "property": "the optical frequencies, with the atoms that move in each", "method": {"name": "lattice dynamics at Γ, starting from the crystal as relaxed in BLYP", "program": "our DFT code", "run_in": "BLYP", "as_run": ["Our DFT code calculated the vibrations at Γ by perturbation theory in BLYP, for the relaxed crystal, in its magnetic order and averaged over that order's domains."], "in_general": "The harmonic frequencies at the zone centre of the primitive cell are calculated in the ground state's own method and magnetic order, for a metal or an insulator. They leave out the longitudinal shift, anharmonicity and the rest of the zone, so they can't show that a crystal is stable. Against 15 or more crystals' measurements, r²SCAN's and HSE06's highest frequency was typically 2 or 3% off, more if soft. Our DFT code gives the force constants, or VASP the forces on displaced atoms, from which our own scripts take them. The scripts impose the crystal's symmetry and the acoustic sum rule, and find the modes."}, "notes": ["Our DFT code calculated the vibrations at Γ by perturbation theory in BLYP, for the relaxed crystal, in its magnetic order and averaged over that order's domains."], "values": {"lowest_optical_vibration_at_Γ_in_cm⁻¹": 112, "highest_vibration_at_Γ_without_the_longitudinal_shift_in_cm⁻¹": 311}, "structure": {"cell": {"a": 4.22}, "sites": [["Rb", "1a", 0, 0, 0], ["Co", "1b", 0.5, 0.5, 0.5], ["F", "3c", 0, 0.5, 0.5]], "relaxed_in": "BLYP", "starting_structure": "a calculated one from the Materials Cloud three-dimensional crystals database, as copied in the data set Massive Atomic Diversity"}, "notes_on_the_results": {"notes": ["Optical vibrations at Γ in cm⁻¹, each with the element that has the largest share of its kinetic energy: 112 (×3, 57% Rb), 178 (×3, 100% F), 208 (×3, 61% F), 311 (×3, 93% F). In a polar crystal these are the transverse frequencies.", "Each element's frequency in cm⁻¹, if one of its atoms moved in every primitive cell, all in step, with the other atoms held, as a root mean square over sites and directions: Rb 85, Co 163 and F 224. The root mean square of all the frequencies at Γ, with the three acoustic ones as zero, is 192 cm⁻¹."]}, "run_times": {"this_calculation": ["Our DFT code, BLYP DFPT Γ-point phonons with their ground state (10 atoms, 320 k-points, spin-polarised): 2.0 min on 16 vCPUs (AMD EPYC)."]}}